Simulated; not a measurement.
{"what": "The passage of one Ni atom through monolayer h-BN with a single B vacancy whose 3 rim atoms are replaced by O.", "series": ["Metals through monolayer h-BN with a single B vacancy whose 3 rim atoms are replaced by O (the metal changes)", "Ni through openings in monolayer h-BN (the opening changes)"], "method": "Plane-wave PAW DFT in our DFT code, with a smooth cutoff about 540 eV, Gaussian smearing of 0.01 eV, a dipole correction and a search for lower electronic states at each minimum and top. Structures, and every value that names no other method, are from r²SCAN+rVV10 on Γ alone, at its own lattice constant. The values of HSE06+rVV10, rev-vdW-DF2, RPBE are single points at those structures, and not their own minima or saddles. HSE06's rVV10 has our DFT code's own fitted damping. RPBE has no dispersion. The periodic cell is neutral, with one guest, and the sheet free-standing, with no substrate, metal film or field. Energies are static, with no zero-point or thermal terms, and with collinear spin and no spin–orbit coupling.", "search": "The learned potential PET-MAD-S 1.6 proposed the structures: it dropped the atom on up to ten spots of each face (or of one, where they're alike) and put it at 16 random places in the sheet, all within 2.3 Å of the defect's middle, and relaxed 6 ways through, of which 1 had its minima relaxed in DFT. The minima and tops given here were then relaxed in r²SCAN+rVV10, with every atom free and the cell fixed, the tops by a climbing elastic band. The atom was also dropped into the widest channel in r²SCAN+rVV10 itself. The path is the lowest over all those hops, which may be joined through copies by symmetry. Hops that looked far lower than the highest weren't climbed. No path was tried on which the atom stays behind in place of one of the sheet's, so a lower route may exist.", "lab_check": "The barriers are unchecked, as we found no measured one for a metal's passage through a known opening. Against related measurements, mostly on supported sheets or bulk crystals, r²SCAN+rVV10 missed two of our marks. Taking a top under the free atom's energy plus 0.3 eV as passable, it gave 4 of 5 reported outcomes (3 of them inferred with DFT's help), but not the only one that was blocked, Au at bilayer silica. For K on graphene it gave a binding 46% (0.46 eV) stronger, and a height just over 7% lower, than those on graphite, against marks of 25% and 7%. It met our marks on 6 bond lengths in graphene's holes (1.2% off on average; 4 are EXAFS fits of N-doped carbon powders) and on adatoms' sites and magnetism (5 of 6 right, but not Co's site).", "known_errors": "The search can miss a lower path or minimum. A second one, with other random starts and twice the effort, moved 5 of 58 random cases' barriers by over 0.1 eV: one down by 0.4 eV (53%), and four up by 8 to 14%. Another learned potential led DFT to a barrier over 0.1 eV lower in 2 of 27 (by 4 to 5%), and to such a deeper minimum in 1 of 28 (by 7% of its binding). Cells about twice as large moved 10 barriers by 0.05 eV on average (1.5% of their mean, but 45% of the smallest), and their binding energies by up to 7%, though the cases that depend most on the k-mesh weren't among them. In 4 cases VASP, on the same structures, differed by up to 0.02 eV in the barrier (at most 8%) and up to 0.13 eV in the binding energy (29% of that one).", "definitions": "A minimum counts if the guest has pulled none of the sheet's atoms from its place and lies within 3.1 Å of the defect's axis, or else only where no other was found. A landing is the lowest such one that an atom dropped from that side relaxed into, which can lie within the sheet, or at which the proposed paths stopped at over 0.5 Å from the middle on that side, if the way from there has the same top. A barrier is the path's top over that landing, so it leaves out the energy to get away again afterwards. The binding energy is the free atom's and the empty sheet's, less that of the deepest minimum that counts, which needn't lie on the path. A height is over the sheet's middle plane, as that lies about the atom. The solid metal is fcc Ni.", "doubts": ["Some of these results are doubtful; see the notes after them."], "empty_sheet": {"cell": "O3B35N33", "unstrained_lattice_constant_A": 2.499, "faces_are_alike": true, "widest_straight_channel_radius_to_the_nuclei_A": 1.54, "buckling_A": 0.01, "cell_moment_muB": {"r²SCAN+rVV10": 0.0, "HSE06+rVV10": 0.0, "rev-vdW-DF2": 0.0, "RPBE": 0.0}, "highest_filled_and_lowest_empty_level_from_the_upper_vacuum_eV": {"r²SCAN+rVV10": [-6.14, -0.83], "HSE06+rVV10": [-6.69, -1.02]}, "about": "This is the lowest form that was found from starts near the plain cut. One whose atoms have hopped to other sites could be lower.", "largest_move_as_the_opening_relaxed_A": 0.1}, "free_atom_moment_muB": {"r²SCAN+rVV10": 2.0, "HSE06+rVV10": 2.0, "rev-vdW-DF2": 2.0, "RPBE": 2.0}, "outcome": "In r²SCAN+rVV10 the cell's moment is 2 μB at the upper landing and 0 at the top, so the barrier assumes that the spin changes freely on the way.", "energies": {"barrier_from_above_eV": {"r²SCAN+rVV10": 1.3, "HSE06+rVV10": 1.84, "rev-vdW-DF2": 0.72, "RPBE": 0.94}, "binding_energy_eV": {"r²SCAN+rVV10": 0.75, "HSE06+rVV10": 0.52, "rev-vdW-DF2": 0.55, "RPBE": -0.09}, "top_over_the_free_atom_eV": {"r²SCAN+rVV10": 0.55, "HSE06+rVV10": 1.32, "rev-vdW-DF2": 0.17, "RPBE": 1.03}, "deepest_minimum_over_the_solid_metal_eV": {"r²SCAN+rVV10": 4.1}, "top_over_the_solid_metal_eV": {"r²SCAN+rVV10": 5.4}, "deepest_minimum_over_an_adatom_on_the_perfect_sheet_eV": {"r²SCAN+rVV10": -0.09, "HSE06+rVV10": -0.28, "rev-vdW-DF2": 0.57, "RPBE": 0.52}, "top_over_an_adatom_on_the_perfect_sheet_eV": {"r²SCAN+rVV10": 1.21, "HSE06+rVV10": 1.55, "rev-vdW-DF2": 1.29, "RPBE": 1.46}}, "agreement": {"barrier_from_above": "The 4 functionals span 1.12 eV (86% of r²SCAN+rVV10's value), and agree on the sign.", "binding_energy": "The 4 functionals span 0.84 eV (112% of r²SCAN+rVV10's value), and differ in sign.", "top_over_the_free_atom": "The 4 functionals span 1.15 eV (209% of r²SCAN+rVV10's value), and agree on the sign."}, "rates": {"about": "log₁₀ of the passages a second of an atom at the upper landing, by Arrhenius's law with an assumed, and not calculated, attempt frequency of 10¹³ per second. It leaves out getting away on the far side, and the atom's leaving by easier ways.", "at_100_C": {"r²SCAN+rVV10": -4.6, "HSE06+rVV10": -11.9, "rev-vdW-DF2": 3.3, "RPBE": 0.3, "spread_in_decades": 15.1}, "at_400_C": {"r²SCAN+rVV10": 3.3, "HSE06+rVV10": -0.8, "rev-vdW-DF2": 7.6, "RPBE": 6.0, "spread_in_decades": 8.4}}, "landing_from_above": {"height_A": 1.71, "nearest_neighbours_A": {"O": [2.14, 2.14]}, "guest_hirshfeld_moment_muB": 1.83, "guest_bader_charge_e": 0.05, "largest_move_of_a_sheet_atom_A": 0.2, "cell_moment_muB": {"r²SCAN+rVV10": 2.0, "HSE06+rVV10": 2.0, "rev-vdW-DF2": 2.0, "RPBE": 2.0}, "highest_filled_and_lowest_empty_level_from_the_upper_vacuum_eV": {"r²SCAN+rVV10": [-3.32, -1.9], "HSE06+rVV10": [-3.52, -1.76]}}, "top_of_the_path": {"height_A": -0.0, "nearest_neighbours_A": {"O": [1.82, 1.82, 2.01], "B": [2.12, 2.12]}, "guest_hirshfeld_moment_muB": 0.0, "guest_bader_charge_e": 0.4, "largest_move_of_a_sheet_atom_A": 0.95, "cell_moment_muB": {"r²SCAN+rVV10": 0.0, "HSE06+rVV10": 0.0, "rev-vdW-DF2": 0.0, "RPBE": 0.0}, "highest_filled_and_lowest_empty_level_from_the_upper_vacuum_eV": {"r²SCAN+rVV10": [-3.22, -1.07], "HSE06+rVV10": [-3.95, -1.09]}, "energy_of_bending_the_sheet_alone_eV": 2.17}, "path": {"about": "From above to below, in r²SCAN+rVV10. Energies count from the landing from above, and the images' include the smearing's entropy.", "steps": [{"minimum_eV": 0.0, "height_A": 1.71, "nearest_neighbours_A": {"O": [2.14, 2.14]}}, {"hop": "climbed", "top_eV": 0.26, "images_height_A": [1.71, 1.72, 1.88, 2.02, 1.78], "images_eV": [0.0, 0.06, 0.26, 0.17, 0.05], "images_cell_moment_muB": [2.0, 2.0, 2.0, 2.0, 0.0]}, {"minimum_eV": 0.05, "height_A": 1.78, "nearest_neighbours_A": {"N": [1.84], "B": [2.27, 2.28, 2.28]}}, {"hop": "climbed", "top_eV": 0.26, "images_height_A": [1.78, 1.86, 1.96, 1.88, 1.72, 1.72, 1.69, 1.69], "images_eV": [0.05, 0.11, 0.2, 0.26, 0.05, 0.0, 0.01, 0.06], "images_cell_moment_muB": [0.0, 0.0, 2.0, 2.0, 2.0, 2.0, 2.0, 2.0], "its_dips_relaxed": [{"minimum_eV": 0.0, "height_A": 1.71, "nearest_neighbours_A": {"O": [2.14, 2.14]}}]}, {"minimum_eV": 0.06, "height_A": 1.69, "nearest_neighbours_A": {"O": [2.12]}}, {"hop": "climbed", "top_eV": 1.3, "images_height_A": [1.69, 1.36, 0.86, -0.0, -0.57, -1.16, -1.53, -1.69], "images_eV": [0.24, 0.25, 0.39, 1.3, 0.57, 0.26, 0.26, 0.24], "images_cell_moment_muB": [0.0, 0.0, 0.0, 0.0, 0.0, 0.0, 0.0, 0.0]}, {"minimum_eV": 0.06, "height_A": -1.69, "nearest_neighbours_A": {"O": [2.12]}}, {"hop": "a copy of another by symmetry", "top_eV": 0.26, "images_height_A": [-1.69, -1.69, -1.72, -1.72, -1.88, -1.96, -1.86, -1.78], "images_eV": [0.06, 0.01, 0.0, 0.05, 0.26, 0.2, 0.11, 0.05], "images_cell_moment_muB": [2.0, 2.0, 2.0, 2.0, 2.0, 2.0, 0.0, 0.0], "its_dips_relaxed": [{"minimum_eV": 0.0, "height_A": -1.71, "nearest_neighbours_A": {"O": [2.14, 2.14]}}]}, {"minimum_eV": 0.05, "height_A": -1.78, "nearest_neighbours_A": {"N": [1.84], "B": [2.27, 2.28, 2.28]}}, {"hop": "a copy of another by symmetry", "top_eV": 0.26, "images_height_A": [-1.78, -2.02, -1.88, -1.72, -1.71], "images_eV": [0.05, 0.17, 0.26, 0.06, 0.0], "images_cell_moment_muB": [0.0, 2.0, 2.0, 2.0, 2.0]}, {"minimum_eV": 0.0, "height_A": -1.71, "nearest_neighbours_A": {"O": [2.14, 2.14]}}], "crosses_this_far_from_the_axis_A": 0.4}, "structures": {"about": "Cartesian positions in Å, from r²SCAN+rVV10, of the guest and of 24 of the sheet's atoms about its way.", "cell": [[14.996, 0.0, 0.0], [-7.498, 12.987, 0.0], [0.0, 0.0, 14.0]], "empty": ["O 1.34 -0.77 0.00", "B -1.22 2.17 0.00", "O 0.00 1.54 0.00", "N -1.25 3.62 0.00", "B 1.27 -2.14 0.00", "N 2.51 -2.89 0.00", "B 2.49 -0.03 0.00", "N 3.76 -0.73 0.00", "B 1.22 2.17 0.00", "N 2.46 1.42 0.00", "B 0.00 4.34 0.00", "N 1.25 3.62 0.00", "B 3.76 -2.17 0.00", "B 3.72 2.15 0.00", "N -3.76 -0.73 0.00", "B -3.76 -2.17 0.00", "N -2.51 -2.89 0.00", "B -2.49 -0.03 0.00", "O -1.34 -0.77 0.00", "B -3.72 2.15 0.00", "N -2.46 1.42 0.00", "B 0.00 -4.30 0.00", "B -1.27 -2.14 0.00", "N 0.00 -2.84 0.00"], "landing_from_above": ["Ni 0.00 -0.30 1.72", "O 1.33 -0.77 0.10", "B -1.22 2.18 -0.09", "O 0.00 1.55 -0.20", "N -1.25 3.62 -0.05", "B 1.27 -2.16 0.07", "N 2.51 -2.89 0.04", "B 2.50 -0.02 0.02", "N 3.75 -0.72 0.01", "B 1.22 2.18 -0.09", "N 2.46 1.42 -0.04", "B 0.00 4.34 -0.04", "N 1.25 3.62 -0.05", "B 3.76 -2.17 0.03", "B 3.72 2.15 -0.03", "N -3.75 -0.72 0.01", "B -3.76 -2.17 0.03", "N -2.51 -2.89 0.04", "B -2.50 -0.02 0.02", "O -1.33 -0.77 0.10", "B -3.72 2.15 -0.03", "N -2.46 1.42 -0.04", "B 0.00 -4.31 0.01", "B -1.27 -2.16 0.07", "N 0.00 -2.85 0.02"], "top_of_the_path": ["Ni 0.00 -0.42 0.00", "O 1.50 -0.88 -0.93", "B -1.24 2.20 0.20", "O 0.00 1.59 0.00", "N -1.25 3.63 0.14", "B 1.24 -2.14 -0.13", "N 2.50 -2.86 0.09", "B 2.54 -0.05 -0.48", "N 3.77 -0.73 -0.17", "B 1.24 2.20 -0.20", "N 2.45 1.41 -0.38", "B 0.00 4.35 0.00", "N 1.25 3.63 -0.15", "B 3.75 -2.17 -0.01", "B 3.72 2.15 -0.26", "N -3.77 -0.73 0.18", "B -3.75 -2.17 0.01", "N -2.50 -2.86 -0.09", "B -2.54 -0.05 0.48", "O -1.50 -0.88 0.93", "B -3.72 2.15 0.26", "N -2.45 1.41 0.37", "B 0.00 -4.34 0.00", "B -1.24 -2.14 0.13", "N 0.00 -2.90 0.00"]}, "notes_on_the_results": {"doubts": ["One end of the highest band was in another electronic state than its minimum, and 0.18 eV from it."]}, "run_times": ["relaxation with r²SCAN+rVV10 in our DFT code (2 atoms): 4 s on 8 vCPUs (AMD EPYC).", "starting structures, relaxed by the learned potential PET-MAD-S 1.6 (71 atoms): 59 s on 4 vCPUs (AMD EPYC).", "r²SCAN+rVV10 relaxations in our DFT code, with searches for lower electronic states, 9 runs (71 to 72 atoms): 30 to 413 s each on 16 vCPUs (AMD EPYC).", "a search for resting places and paths, by the learned potential PET-MAD-S 1.6 (72 atoms): 496 s on 8 vCPUs (AMD EPYC).", "r²SCAN+rVV10 climbing elastic band in our DFT code, with a search for lower electronic states at its top, 3 runs (72 atoms): 1,319 to 2,317 s each on 16 vCPUs (AMD EPYC, Intel Xeon).", "single points in our DFT code, with searches for lower electronic states, by r²SCAN+rVV10, rev-vdW-DF2, RPBE, 4 runs (1 to 72 atoms): 58 to 159 s each on 16 vCPUs (AMD EPYC).", "HSE06+rVV10 single point in our DFT code, started from r²SCAN+rVV10's, with searches for lower electronic states, 4 runs (1 to 72 atoms): 20 to 41 s each on one H200.", "single points in our DFT code, with searches for lower electronic states, by r²SCAN+rVV10 (71 atoms): 29 s on 16 vCPUs (AMD EPYC).", "r²SCAN+rVV10 relaxation of the solid metal in our DFT code (1 atoms): 16 s on 8 vCPUs (AMD EPYC)."]}